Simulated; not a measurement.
{"material": "Hf0.5Zr0.5O2 with Lu on 6.25% of the cation sites and compensating vacancies on 1.56% of the O sites, as a (001) film at +2% biaxial strain", "series": ["Hf0.5Zr0.5O2 with 2 X on cation sites and 1 anion vacancy, in a cell of 32 formula units, as a (001) film at +2% strain: the element X changes", "Hf0.5Zr0.5O2 with 2 Lu on cation sites and 1 anion vacancy, in a cell of 32 formula units, as a (001) film: the strain changes", "Fluorite oxides with 2 Lu on cation sites and 1 anion vacancy, in a cell of 32 formula units, as a (001) film at +2% strain: the host changes"], "method": "Plane-wave PAW DFT in our DFT code, with static nuclei, in a neutral periodic cell of 32 formula units, Hf15Zr15Lu2O63. Structures were searched with the learned potential PET-MAD, which also proposed the steps, and relaxed on r²SCAN+rVV10's forces at the k-point (¼, ¼, ¼). Values in r²SCAN, PBEsol and LDA are each relaxed again in that functional, on its own lattice, and HSE06's are single points on the r²SCAN+rVV10 structures. Energies, gaps and charges are taken on four k-points that include Γ, after a search for lower electronic states, which also tries spin in the main method, and in the others if the gap is narrow. A gap is between the last filled and the first empty level there, a defect's included. The smooth cutoff is centred at 570 eV, or 510 eV in HSE06. The film is a bulk cell with no surfaces, whose plane is held at this strain from the same composition's stress-free polar phase (positive is tensile). It can stretch and shear out of that plane. The polar phase's long axis is a, its polar and spacer layers alternate along b, and its polar axis is c. Space groups are those of the pure oxides. The starting state was tested for a plateau by relaxing its atoms further, towards 0.001 eV/Å, and then its cell if they moved, and any fall of over 0.5 meV per formula unit was kept. The reversed states and any minimum on a route weren't tested so. The cations are in one fixed quasi-random arrangement. Coordinations are Hoppe's effective ones, with their weighted bond lengths. The dopants' and vacancies' sites aren't searched again in the reversed state, so it can differ in energy. Uniform reversal is a climbing elastic band on which the rows of anions along c are held in step, as is the ions' net shift along a and b. The atoms are otherwise free. A barrier is its top over the starting state. That top wasn't tested for a second unstable direction, so a lower way may lie beside it. The polarisation is half the charge that a reversal moves along c, by Berry phases. Those phases, and the images' and the reversed state's energies, are at (¼, ¼, ¼). The steepest slope is the field along c at which the band's own path would run downhill throughout. Nothing is relaxed in a field, so it only estimates the intrinsic coercive field. Real films switch by nuclei and moving walls, at lower fields. The free path holds no atoms, and its barrier depends on the cell's size. It was searched with PET-MAD, on which its way between the saddles rests. The other methods have only the saddle that is highest in the main one.", "known_errors": ["The checks against measurements give mean differences, for r²SCAN+rVV10 unless another method is named. Our marks were set beforehand. A value's is in brackets, and changes between compositions or stresses have to be within 50% of their size, with 80% going the right way.", "The polarisation by the tetragonal route, against spontaneous ones inferred from Y-doped HfO2 films: 12% off on 3 values (mark 20%). This met our marks.", "That polarisation, against √3 times the remanent one of (111) HfO2 films with Ce, Y or Zr: 2.1 times as large on 5 values (mark 20%); the changes are 46% off; 2 of 2 go the right way. This missed our marks. A remanent value counts only the part of a film that is polar and switches.", "The steepest slope of a uniform reversal's energy against its polarisation, on the route where it's least, against the coercive fields along c of (111) HfO2 films with Ce, Y or Zr: 7.7 times as large on 5 values (mark 50%). This missed our marks. Films switch by nuclei and moving walls.", "Barriers have no measured values. Other dopants weren't checked, nor the effects of vacancies or strain.", "VASP's r²SCAN+rVV10 differs by 4% on 22 barriers (of 74 meV per formula unit on average).", "In undoped crystals, on 24 barriers (of 106 meV per formula unit on average), the differences from the RPA are 5% for r²SCAN+rVV10, 7% for r²SCAN, 5% for PBEsol, 9% for LDA and 12% for HSE06.", "The free path is searched twice, the second time harder, and the lower sound one is kept. ", "Our DFT code warns that the Berry phases' mesh is coarse, but 2×2×4 k-points changed 15 polarisations by 0.3% at most.", "Another quasi-random arrangement of the dopants changed 48 uniform barriers by 11% on average, and 37 meV per formula unit at most."], "doubts": ["Some of these results are doubtful; see the notes after them."], "starting_state": {"r²SCAN+rVV10": {"a_b_c_A": [5.36, 5.152, 5.027], "angles_deg": [89.7, 90.0, 90.0], "volume_per_cation_site_A3": 34.7, "by_element": {"Lu": {"coordination": 6.3, "bond_A": 2.234, "bader_charge_e": 2.21}, "Hf": {"coordination": 6.6, "bond_A": 2.143, "bader_charge_e": 2.73}, "Zr": {"coordination": 6.5, "bond_A": 2.153, "bader_charge_e": 2.69}, "O": {"coordination": 3.3, "bond_A": 2.151, "bader_charge_e": -1.36}}, "mean_anion_shifts_from_fluorite_A": {"tetragonal_along_a": 0.366, "polar_along_c": 0.253, "antipolar_along_c": 0.256}, "mean_stress_in_the_plane_GPa": 8.2}, "gap_eV": {"r²SCAN+rVV10": 3.78, "HSE06": 4.91}}, "uniform_reversal": {"by the tetragonal structure": {"motion": "The threefold oxygens go back through their fluorite sites, and the same layers end polar.", "barrier_meV_per_formula_unit": null, "polarisation_uC_per_cm2": {"r²SCAN+rVV10": 42.6, "r²SCAN": 40.1, "PBEsol": 43.4, "LDA": 46.7}, "reversed_state's_energy_meV_per_formula_unit": {"r²SCAN+rVV10": 9.8, "r²SCAN": 9.8, "PBEsol": 9.2, "LDA": 8.9}, "no_field": "The r²SCAN+rVV10 band left this route.", "r²SCAN+rVV10": {"tetragonal_minimum": "none, so the band may pass by other structures", "note": "A structure on the way lies below both polar states, so they're only metastable against it.", "anions'_mean_travel_against_the_cations_A": 0.5, "effective_charge_of_an_anion_over_that_travel_e": -1.87, "images": {"charge_switched_uC_per_cm2": [0.0, 5.6, 11.9, 18.8, 27.1, 35.7, 44.9, 43.6, 43.3, 43.8, 44.6, 45.6, 46.2, 46.4, 45.8, 45.1, 44.5, 44.6, 45.6, 48.1, 52.4, 58.4, 66.4, 73.2, 78.8, 82.0, 85.2], "energy_meV_per_formula_unit": [0.0, 7.6, 17.9, 20.8, 11.6, -11.6, -15.4, 15.4, 32.7, 41.0, 43.7, 43.9, 42.8, 12.8, -4.2, -16.7, -24.7, -28.3, -21.3, -8.8, 7.2, 21.0, 27.6, 25.6, 19.1, 13.3, 9.8], "largest_force_left_eV_per_A": 0.08}}, "top": {"r²SCAN+rVV10": {"a_b_c_A": [5.36, 5.152, 5.054], "angles_deg": [90.7, 93.9, 90.0], "volume_per_cation_site_A3": 34.81, "by_element": {"Lu": {"coordination": 6.3, "bond_A": 2.232, "bader_charge_e": 2.22}, "Hf": {"coordination": 6.0, "bond_A": 2.123, "bader_charge_e": 2.73}, "Zr": {"coordination": 5.8, "bond_A": 2.125, "bader_charge_e": 2.68}, "O": {"coordination": 3.0, "bond_A": 2.131, "bader_charge_e": -1.36}}, "mean_anion_shifts_from_fluorite_A": {"tetragonal_along_a": 0.33, "polar_along_c": -0.016, "antipolar_along_c": -0.05}, "mean_stress_in_the_plane_GPa": 6.2}, "gap_eV": {"r²SCAN+rVV10": 4.24, "HSE06": 5.38}}}, "with the layers changing roles": {"motion": "The spacer layers turn polar as the polar ones turn into spacers. Halfway is the Pbcn structure, or the tetragonal one where the antipolar shift vanishes.", "barrier_meV_per_formula_unit": {"r²SCAN+rVV10": 17.2, "r²SCAN": 10.6, "PBEsol": 14.8, "LDA": 22.6, "HSE06": 8.8}, "HSE06_along_the_band": {"about": "The r²SCAN+rVV10 top is image 3, where the start is 0. HSE06 was run on each inner image whose r²SCAN+rVV10 energy over the start is positive and exceeds 80% of HSE06's at that top, and its highest counts as its top. Its own path wasn't relaxed.", "energy_by_image_meV_per_formula_unit": {"2": 7.4, "3": 8.8, "4": 3.8, "10": 5.3, "11": 6.2, "the band's end": 6.6}}, "polarisation_uC_per_cm2": {"r²SCAN+rVV10": 42.2, "r²SCAN": 39.3, "PBEsol": 42.8, "LDA": 46.4}, "steepest_slope_as_a_field_there_and_back_MV_per_cm": {"r²SCAN+rVV10": [27.9, 22.8], "r²SCAN": [30.8, 24.4], "PBEsol": [30.8, 25.8], "LDA": [26.4, 28.9]}, "reversed_state's_energy_meV_per_formula_unit": {"r²SCAN+rVV10": 6.9, "r²SCAN": 5.5, "PBEsol": 7.5, "LDA": 9.3}, "antipolar_shift_near_halfway_A": {"r²SCAN+rVV10": 0.27, "r²SCAN": 0.27, "PBEsol": 0.27, "LDA": 0.27}, "r²SCAN+rVV10": {"note": "A structure on the way lies below both polar states, so they're only metastable against it.", "anions'_mean_travel_against_the_cations_A": 0.495, "effective_charge_of_an_anion_over_that_travel_e": -1.87, "images": {"charge_switched_uC_per_cm2": [0.0, 2.8, 6.4, 11.5, 14.6, 25.3, 37.4, 47.5, 54.1, 63.4, 77.1, 80.4, 84.4], "energy_meV_per_formula_unit": [0.0, 5.4, 13.0, 17.3, 12.9, 4.3, -22.6, -52.4, -14.8, 6.5, 12.4, 10.2, 6.9], "largest_force_left_eV_per_A": 0.08}}, "top": {"r²SCAN+rVV10": {"a_b_c_A": [5.36, 5.152, 5.059], "angles_deg": [89.7, 92.6, 90.0], "volume_per_cation_site_A3": 34.89, "by_element": {"Lu": {"coordination": 6.2, "bond_A": 2.23, "bader_charge_e": 2.22}, "Hf": {"coordination": 6.3, "bond_A": 2.122, "bader_charge_e": 2.73}, "Zr": {"coordination": 6.3, "bond_A": 2.14, "bader_charge_e": 2.69}, "O": {"coordination": 3.2, "bond_A": 2.137, "bader_charge_e": -1.36}}, "mean_anion_shifts_from_fluorite_A": {"tetragonal_along_a": 0.383, "polar_along_c": 0.186, "antipolar_along_c": 0.256}, "mean_stress_in_the_plane_GPa": 5.2}, "gap_eV": {"r²SCAN+rVV10": 3.9, "HSE06": 5.03}}}, "across the cation planes": {"motion": "The threefold oxygens go on through a plane of cations, by the Pbcm structure. That moves charge the opposite way to the other two routes.", "barrier_meV_per_formula_unit": {"r²SCAN+rVV10": 155.0, "r²SCAN": 172.6, "PBEsol": 156.4, "LDA": 145.7, "HSE06": 191.7}, "polarisation_uC_per_cm2": {"r²SCAN+rVV10": 68.8, "r²SCAN": 70.8, "PBEsol": 68.4, "LDA": 67.0}, "steepest_slope_as_a_field_there_and_back_MV_per_cm": {"r²SCAN+rVV10": [16.8, 15.7], "r²SCAN": [17.6, 17.0], "PBEsol": [16.9, 16.1], "LDA": [16.9, 15.8]}, "reversed_state's_energy_meV_per_formula_unit": {"r²SCAN+rVV10": 3.7, "r²SCAN": 3.9, "PBEsol": 3.5, "LDA": 3.1}, "r²SCAN+rVV10": {"anions'_mean_travel_against_the_cations_A": 0.729, "effective_charge_of_an_anion_over_that_travel_e": -2.08, "images": {"charge_switched_uC_per_cm2": [0.0, 8.1, 18.9, 32.8, 50.0, 68.9, 87.5, 104.5, 118.8, 129.5, 137.6], "energy_meV_per_formula_unit": [0.0, 8.8, 41.3, 90.2, 135.4, 154.9, 136.1, 90.8, 42.5, 12.5, 3.7], "largest_force_left_eV_per_A": 0.07}}, "top": {"r²SCAN+rVV10": {"a_b_c_A": [5.36, 5.152, 4.864], "angles_deg": [90.4, 90.0, 90.0], "volume_per_cation_site_A3": 33.58, "by_element": {"Lu": {"coordination": 6.1, "bond_A": 2.239, "bader_charge_e": 2.21}, "Hf": {"coordination": 6.3, "bond_A": 2.139, "bader_charge_e": 2.72}, "Zr": {"coordination": 6.3, "bond_A": 2.154, "bader_charge_e": 2.67}, "O": {"coordination": 3.2, "bond_A": 2.14, "bader_charge_e": -1.35}}, "mean_anion_shifts_from_fluorite_A": {"tetragonal_along_a": 0.358, "polar_along_c": 0.599, "antipolar_along_c": 0.599}, "mean_stress_in_the_plane_GPa": 8.9}, "gap_eV": {"r²SCAN+rVV10": 3.49, "HSE06": 4.62}}}}, "easiest_uniform_route": {"r²SCAN+rVV10": "with the layers changing roles", "r²SCAN": "with the layers changing roles", "PBEsol": "with the layers changing roles", "LDA": "with the layers changing roles", "HSE06": "with the layers changing roles"}, "lowest_free_path_found": {"search": "PET-MAD relaxed 14 paths, towards 3 reversed states. The one that was kept, by its r²SCAN+rVV10 top, began as the route with the layers changing roles, taken as a moving front. It has 2 high summits in PET-MAD, of which r²SCAN+rVV10 refined 1.", "barrier_meV_per_formula_unit": {"r²SCAN+rVV10": 12.7, "r²SCAN": 6.9, "PBEsol": 10.6, "LDA": 17.1}, "PET-MAD": {"deepest_well_on_the_way_under_both_polar_states_meV_per_formula_unit": 62}, "r²SCAN+rVV10": {"barrier_eV_per_cell": 0.41, "barrier_over_the_lowest_uniform_one": 0.74, "rows_of_oxygen_at_the_top": {"under a fifth of the way": 11, "on their way": 5, "over four fifths of the way": 0}}, "top": {"r²SCAN+rVV10": {"a_b_c_A": [5.36, 5.152, 5.06], "angles_deg": [89.5, 92.8, 90.0], "volume_per_cation_site_A3": 34.89, "by_element": {"Lu": {"coordination": 6.3, "bond_A": 2.236, "bader_charge_e": 2.22}, "Hf": {"coordination": 6.3, "bond_A": 2.123, "bader_charge_e": 2.73}, "Zr": {"coordination": 6.3, "bond_A": 2.141, "bader_charge_e": 2.69}, "O": {"coordination": 3.3, "bond_A": 2.139, "bader_charge_e": -1.36}}, "mean_anion_shifts_from_fluorite_A": {"tetragonal_along_a": 0.384, "polar_along_c": 0.181, "antipolar_along_c": 0.261}, "mean_stress_in_the_plane_GPa": 5.3}, "gap_eV": {"r²SCAN+rVV10": 3.96, "HSE06": 5.1}}}, "changes": {"from": "Hf0.5Zr0.5O2 with Lu on 6.25% of the cation sites and compensating vacancies on 1.56% of the O sites, as a (001) film at 0% biaxial strain", "the barrier to uniform reversal with the layers changing roles, in meV per formula unit": "Not compared, as the two cases' bands pass by different structures halfway.", "the barrier to uniform reversal across the cation planes, in meV per formula unit": {"r²SCAN+rVV10": 1.1, "r²SCAN": 6.9, "PBEsol": 0.4, "LDA": -8.3, "HSE06": 7.7, "methods_agree_on_the_sign": "no"}, "the barrier on the lowest free path found, in meV per formula unit": {"r²SCAN+rVV10": -20.8, "r²SCAN": -26.1, "PBEsol": -20.0, "LDA": -16.4, "methods_agree_on_the_sign": "yes", "note": "The other case's record lists a doubt on this. The two paths lead to different reversed states, by different routes, which the methods can rank differently."}, "the polarisation that reverses by the tetragonal structure, in μC/cm²": {"r²SCAN+rVV10": -6.8, "r²SCAN": -7.6, "PBEsol": -6.6, "LDA": -5.2, "methods_agree_on_the_sign": "yes"}, "the polarisation that reverses across the cation planes, in μC/cm²": {"r²SCAN+rVV10": 2.2, "r²SCAN": 3.1, "PBEsol": 2.0, "LDA": 0.6, "methods_agree_on_the_sign": "yes"}}, "r²SCAN+rVV10_structure_at_the_top_with_the_layers_changing_roles": {"cell_A": [[10.721, 0.0, 0.0], [0.0, 10.303, 0.0], [-0.462, 0.057, 10.107]], "fractional_positions": {"Lu": "0.0072 0.0078 0.9993; 0.2346 0.5051 0.2706", "Hf": "0.0256 0.0121 0.5038; 0.9793 0.2619 0.7677; 0.0138 0.5087 0.4986; 0.9869 0.7519 0.2574; 0.2745 0.2387 0.5059; 0.2632 0.7425 0.4982; 0.4998 0.2360 0.2591; 0.4852 0.2672 0.7724; 0.5167 0.5150 0.0057; 0.5106 0.5124 0.4913; 0.4829 0.7600 0.2647; 0.7356 0.9858 0.7716; 0.7594 0.2407 0.9978; 0.7772 0.2349 0.5068; 0.7681 0.7342 0.0035", "Zr": "0.9836 0.2448 0.2503; 0.0178 0.5140 0.0045; 0.9780 0.7424 0.7495; 0.2319 0.0096 0.2542; 0.2345 0.9843 0.7650; 0.2514 0.2321 0.9811; 0.2308 0.5094 0.7477; 0.2657 0.7373 0.0051; 0.5091 0.0097 0.9991; 0.5269 0.0132 0.5102; 0.4813 0.7401 0.7488; 0.7397 0.0064 0.2496; 0.7349 0.4947 0.2631; 0.7286 0.5082 0.7468; 0.7655 0.7419 0.4937", "O": "0.1425 0.1461 0.1260; 0.1153 0.1467 0.3778; 0.1823 0.1079 0.6151; 0.1116 0.1423 0.8647; 0.0776 0.3963 0.1706; 0.1707 0.4012 0.4441; 0.0607 0.4105 0.6763; 0.1701 0.4014 0.9198; 0.1470 0.6398 0.1226; 0.1116 0.6389 0.3743; 0.1367 0.6421 0.6203; 0.1090 0.6389 0.8715; 0.0679 0.9077 0.1826; 0.1782 0.9035 0.4211; 0.0633 0.9028 0.6770; 0.1707 0.8959 0.9288; 0.3868 0.1406 0.1225; 0.3702 0.1107 0.3756; 0.4355 0.1507 0.6154; 0.3591 0.1123 0.8671; 0.4056 0.3636 0.3841; 0.3132 0.3454 0.6805; 0.4130 0.3533 0.9380; 0.4058 0.6255 0.1243; 0.3661 0.6259 0.3764; 0.3853 0.6060 0.6213; 0.3609 0.6098 0.8743; 0.3209 0.8556 0.1745; 0.4291 0.8516 0.4335; 0.3164 0.8393 0.6702; 0.4182 0.8542 0.9144; 0.6382 0.1433 0.1286; 0.6226 0.1436 0.3819; 0.6835 0.1081 0.6218; 0.6064 0.1374 0.8753; 0.5560 0.4019 0.1751; 0.6674 0.3978 0.4299; 0.5600 0.4097 0.6668; 0.6588 0.3941 0.9123; 0.6571 0.6202 0.1208; 0.6102 0.6377 0.3699; 0.6334 0.6411 0.6192; 0.6108 0.6424 0.8754; 0.5642 0.9118 0.1730; 0.6743 0.8985 0.4131; 0.5649 0.9038 0.6820; 0.6683 0.9005 0.9375; 0.8817 0.1151 0.1288; 0.8674 0.1035 0.3805; 0.9318 0.1415 0.6175; 0.8531 0.1174 0.8693; 0.8132 0.3480 0.1678; 0.9176 0.3542 0.4127; 0.8117 0.3470 0.6772; 0.9180 0.3491 0.9348; 0.9046 0.6230 0.1215; 0.8618 0.6114 0.3709; 0.8852 0.6076 0.6217; 0.8572 0.6036 0.8744; 0.8170 0.8435 0.1776; 0.9315 0.8443 0.4320; 0.8128 0.8422 0.6696; 0.9085 0.8449 0.9120"}}, "notes_on_the_results": {"doubts": ["In r²SCAN+rVV10 the band by the tetragonal structure falls into another phase, and has its top between two forms of that, so its top (44.2 meV per formula unit) isn't counted as this route's barrier, and nor are the other methods'.", "In r²SCAN+rVV10 the band with the layers changing roles passes through a structure 52 meV per formula unit below both polar states. The barrier that is given counts from the start, and the climb out of that structure is larger.", "In PET-MAD the free path passes through a structure 62 meV per formula unit below both polar states. The barrier that is given counts from the start, and the climb out of that structure is larger.", "The structure found as the free path's top lies no higher than an end of its path in HSE06 (4.5 meV per formula unit), so it's no top there, and isn't given as a barrier."]}, "run_times": ["tighter r²SCAN+rVV10 relaxations of the phases in our DFT code, 6 runs (95 atoms): 62 to 176 s each on 8 vCPUs (AMD EPYC 9755, Intel Xeon).", "one route's r²SCAN+rVV10 relaxations and elastic bands in our DFT code, with starts and steps from PET-MAD, 3 runs (95 atoms): 1,077 to 3,856 s each on 4 vCPUs (AMD EPYC).", "a search for paths with PET-MAD, and its r²SCAN+rVV10 saddles in our DFT code (95 atoms): 1,286 s on 8 vCPUs (AMD EPYC).", "a search for paths with PET-MAD, and its r²SCAN+rVV10 saddles in our DFT code (95 atoms): 1,394 s on 16 vCPUs (AMD EPYC).", "r²SCAN+rVV10 single points in our DFT code, with a search for lower electronic states and Bader charges (95 atoms): 740 s on 16 vCPUs (AMD EPYC).", "the phases, bands and saddle relaxed again in r²SCAN, in our DFT code, with steps from PET-MAD (95 atoms): 3,143 s on 8 vCPUs (AMD EPYC 9755).", "tighter r²SCAN relaxations of the phases in our DFT code (95 atoms): 222 s on 8 vCPUs (AMD EPYC 9755).", "r²SCAN single points in our DFT code, with a search for lower electronic states (95 atoms): 840 s on 8 vCPUs (AMD EPYC 9755).", "the phases, bands and saddle relaxed again in PBEsol, in our DFT code, with steps from PET-MAD (95 atoms): 3,699 s on 8 vCPUs (AMD EPYC 9755).", "tighter PBEsol relaxations of the phases in our DFT code (95 atoms): 247 s on 8 vCPUs (AMD EPYC 9755).", "PBEsol single points in our DFT code, with a search for lower electronic states (95 atoms): 302 s on 8 vCPUs (AMD EPYC 9755).", "the phases, bands and saddle relaxed again in LDA, in our DFT code, with steps from PET-MAD (95 atoms): 5,524 s on 8 vCPUs (AMD EPYC 9755).", "tighter LDA relaxations of the phases in our DFT code (95 atoms): 201 s on 8 vCPUs (AMD EPYC 9755).", "LDA single points in our DFT code, with a search for lower electronic states (95 atoms): 212 s on 8 vCPUs (AMD EPYC 9755).", "HSE06 single points in our DFT code, with a search for lower electronic states, 3 runs (95 atoms): 14 to 83 s each on one H100.", "r²SCAN+rVV10 single points in our DFT code, with a search for lower electronic states and Berry phases (95 atoms): 2,038 s on 8 vCPUs (AMD EPYC).", "r²SCAN single points in our DFT code, with a search for lower electronic states and Berry phases (95 atoms): 2,858 s on 8 vCPUs (AMD EPYC 9755).", "PBEsol single points in our DFT code, with a search for lower electronic states and Berry phases (95 atoms): 1,171 s on 8 vCPUs (AMD EPYC 9755).", "LDA single points in our DFT code, with a search for lower electronic states and Berry phases (95 atoms): 1,033 s on 8 vCPUs (AMD EPYC 9755)."]}